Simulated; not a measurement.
{"material": "amorphous Al₀.₉P₀.₁O₁.₆ on 4H-SiC", "family": "amorphous insulators on GaN and silicon carbide", "design": {"channel": "4H-SiC", "host": "Al", "guest": "P", "share": 0.1, "nitrogen": 0}, "what": "one periodic stack of amorphous Al₀.₉P₀.₁O₁.₆ and 4H-SiC(0001), with two interfaces", "formula": "Al40C120H24O82P4Si120", "method": "Quenched from the melt with the learned potential PET-MAD, and partly relaxed in r²SCAN with the channel's inner planes held. The barriers use this stack's line-up, HSE06 edges for the channel, and dielectric-dependent PBE0 edges for the vibrating glass. The channel is two mirrored halves, whose backs are capped with hydrogen and face each other across a gap.", "check_against_measurements": {"summary": "Barriers for holes were compared with 18 photoemission values from three groups, mostly of simple oxides on GaN. A change of insulator within one group's values was 0.63 eV off, against 1.03 eV for predicting no change, but among the metal oxides alone it was hardly better than predicting no change. Barriers for electrons failed the same check (1.6 eV off, no better than no change), and oxynitrides, the interface's own dipole and the other properties are unchecked.", "properties": {"barrier for holes": {"bar": "missed, with an error in a change of 0.63 eV, where 0.5 was allowed and predicting no change gives 1.03", "least_change_taken_as_resolved": "0.65 eV"}}, "failed": {"barrier for electrons": "an error in a change of 1.63 eV, against a bar of 0.50 and 1.60 for predicting no change"}}, "known_limit": "Against 12 measured cases on GaN and SiC, ten of this method's conduction edges were within about 0.8 eV, as often high as low. MgO's was about 3 eV too low, and that of an oxide of Al and Ti 1.5 eV too high. So a change in the barrier for electrons between insulators was no better than predicting none.", "caveats": ["By our own rule, a cell is partly crystallised if its cations' strongest Bragg peak is over half a perfect crystal's. Glassy ones have 0.15 to 0.4 of it, and some lie between.", "The hybrid's gaps of these glasses can miss those of real films by about 2 eV either way. Silica's is 9.9 eV against a measured 8.9 (Afanas'ev and Stesmans, 2000), and MgO's barriers on GaN are 2.3 eV for holes and 0.1 for electrons, against a measured 1.2 and 2.8 (Supardan and colleagues, 2019)."], "against_photoemission": "This very pair wasn't compared. In the check's Al₂O₃ on 4H-SiC, the insulator's conduction edge over the channel's valence edge is 0.82 eV below one group's measured value, and the barrier for holes is 0.71 eV above one group's measured value. This design may miss by another amount.", "quench_ps": 13.8, "partly_crystallised": false, "strongest_bragg_peak_of_the_cations": 0.32, "barriers_ev": {"electrons": 1.236, "holes": 3.209}, "r2scan_gap_at_one_k_point_ev": 2.504, "largest_force_left_ev_angstrom": 0.106, "structure_from_learned_potential": {"lattice_angstrom": [[9.228, 5.328, 0.0], [-9.228, 5.328, 0.0], [0.0, 0.0, 44.281]], "sites_fractional": [["Si", 0.9992, 0.508, 0.6185], ["Si", 0.1655, 0.8372, 0.6191], ["Si", 0.9962, 0.9978, 0.6207], ["Si", 0.1728, 0.346, 0.6203], ["Si", 0.3336, 0.6695, 0.6165], ["Si", 0.3332, 0.1682, 0.6202], ["Si", 0.5007, 0.5018, 0.6193], ["Si", 0.6646, 0.835, 0.619], ["Si", 0.4984, 0.0007, 0.6198], ["Si", 0.6706, 0.3415, 0.6206], ["Si", 0.8313, 0.6695, 0.6176], ["Si", 0.8407, 0.1728, 0.6188], ["C", 0.1665, 0.6704, 0.6042], ["C", 0.3339, 0.0026, 0.605], ["C", 0.1646, 0.1708, 0.6074], ["C", 0.3362, 0.5036, 0.6038], ["C", 0.5005, 0.8369, 0.6046], ["C", 0.5011, 0.3347, 0.6055], ["C", 0.6654, 0.669, 0.6044], ["C", 0.8329, 0.0026, 0.6051], ["C", 0.669, 0.1706, 0.6071], ["C", 0.8337, 0.5045, 0.6043], ["C", 0.9989, 0.8354, 0.6043], ["C", 0.0042, 0.3414, 0.6053], ["Si", 0.1662, 0.6672, 0.5618], ["Si", 0.3334, 0.0005, 0.5624], ["Si", 0.166, 0.1675, 0.5632], ["Si", 0.3337, 0.5, 0.5617], ["Si", 0.5003, 0.8342, 0.5619], ["Si", 0.5003, 0.3334, 0.5626], ["Si", 0.6663, 0.6669, 0.5619], ["Si", 0.8333, 0.0003, 0.5623], ["Si", 0.6668, 0.1673, 0.5629], ["Si", 0.8333, 0.5008, 0.5618], ["Si", 0.9998, 0.8338, 0.562], ["Si", 0.0011, 0.3348, 0.5622], ["C", 0.1667, 0.5, 0.5479], ["C", 0.3333, 0.8333, 0.5479], ["C", 0.1667, 1.0, 0.5479], ["C", 0.3333, 0.3333, 0.5479], ["C", 0.5, 0.6667, 0.5479], ["C", 0.5, 0.1667, 0.5479], ["C", 0.6667, 0.5, 0.5479], ["C", 0.8333, 0.8333, 0.5479], ["C", 0.6667, 1.0, 0.5479], ["C", 0.8333, 0.3333, 0.5479], ["C", 0.0, 0.6667, 0.5479], ["C", 0.0, 0.1667, 0.5479], ["Si", 0.1667, 0.5, 0.5051], ["Si", 0.3333, 0.8333, 0.5051], ["Si", 0.1667, 1.0, 0.5051], ["Si", 0.3333, 0.3333, 0.5051], ["Si", 0.5, 0.6667, 0.5051], ["Si", 0.5, 0.1667, 0.5051], ["Si", 0.6667, 0.5, 0.5051], ["Si", 0.8333, 0.8333, 0.5051], ["Si", 0.6667, 1.0, 0.5051], ["Si", 0.8333, 0.3333, 0.5051], ["Si", 0.0, 0.6667, 0.5051], ["Si", 0.0, 0.1667, 0.5051], ["C", 0.1667, 0.6667, 0.4909], ["C", 0.3333, 0.0, 0.4909], ["C", 0.1667, 0.1667, 0.4909], ["C", 0.3333, 0.5, 0.4909], ["C", 0.5, 0.8333, 0.4909], ["C", 0.5, 0.3333, 0.4909], ["C", 0.6667, 0.6667, 0.4909], ["C", 0.8333, 0.0, 0.4909], ["C", 0.6667, 0.1667, 0.4909], ["C", 0.8333, 0.5, 0.4909], ["C", 0.0, 0.8333, 0.4909], ["C", 0.0, 0.3333, 0.4909], ["Si", 0.1667, 0.6667, 0.4483], ["Si", 0.3333, 0.0, 0.4483], ["Si", 0.1667, 0.1667, 0.4483], ["Si", 0.3333, 0.5, 0.4483], ["Si", 0.5, 0.8333, 0.4483], ["Si", 0.5, 0.3333, 0.4483], ["Si", 0.6667, 0.6667, 0.4483], ["Si", 0.8333, 0.0, 0.4483], ["Si", 0.6667, 0.1667, 0.4483], ["Si", 0.8333, 0.5, 0.4483], ["Si", 0.0, 0.8333, 0.4483], ["Si", 0.0, 0.3333, 0.4483], ["C", 1.0, 0.5, 0.4342], ["C", 0.1667, 0.8333, 0.4342], ["C", 0.0, 0.0, 0.4342], ["C", 0.1667, 0.3333, 0.4342], ["C", 0.3333, 0.6667, 0.4342], ["C", 0.3333, 0.1667, 0.4342], ["C", 0.5, 0.5, 0.4342], ["C", 0.6667, 0.8333, 0.4342], ["C", 0.5, 1.0, 0.4342], ["C", 0.6667, 0.3333, 0.4342], ["C", 0.8333, 0.6667, 0.4342], ["C", 0.8333, 0.1667, 0.4342], ["Si", 1.0, 0.5, 0.3914], ["Si", 0.1667, 0.8333, 0.3914], ["Si", 0.0, 0.0, 0.3914], ["Si", 0.1667, 0.3333, 0.3914], ["Si", 0.3333, 0.6667, 0.3914], ["Si", 0.3333, 0.1667, 0.3914], ["Si", 0.5, 0.5, 0.3914], ["Si", 0.6667, 0.8333, 0.3914], ["Si", 0.5, 1.0, 0.3914], ["Si", 0.6667, 0.3333, 0.3914], ["Si", 0.8333, 0.6667, 0.3914], ["Si", 0.8333, 0.1667, 0.3914], ["C", 0.1667, 0.6667, 0.3772], ["C", 0.3333, 0.0, 0.3772], ["C", 0.1667, 0.1667, 0.3772], ["C", 0.3333, 0.5, 0.3772], ["C", 0.5, 0.8333, 0.3772], ["C", 0.5, 0.3333, 0.3772], ["C", 0.6667, 0.6667, 0.3772], ["C", 0.8333, 0.0, 0.3772], ["C", 0.6667, 0.1667, 0.3772], ["C", 0.8333, 0.5, 0.3772], ["C", 0.0, 0.8333, 0.3772], ["C", 0.0, 0.3333, 0.3772], ["H", 0.1667, 0.6667, 0.353], ["H", 0.3333, 0.0, 0.353], ["H", 0.1667, 0.1667, 0.353], ["H", 0.3333, 0.5, 0.353], ["H", 0.5, 0.8333, 0.353], ["H", 0.5, 0.3333, 0.353], ["H", 0.6667, 0.6667, 0.353], ["H", 0.8333, 0.0, 0.353], ["H", 0.6667, 0.1667, 0.353], ["H", 0.8333, 0.5, 0.353], ["H", 0.0, 0.8333, 0.353], ["H", 0.0, 0.3333, 0.353], ["Si", 0.9904, 0.496, 0.9967], ["Si", 0.1611, 0.8344, 0.9989], ["Si", 0.9979, 0.0017, 0.0007], ["Si", 0.1696, 0.3356, 0.0004], ["Si", 0.3335, 0.667, 0.0004], ["Si", 0.3341, 0.1667, 0.9988], ["Si", 0.5038, 0.5065, 0.9985], ["Si", 0.6689, 0.8369, 0.0016], ["Si", 0.4977, 0.9959, 0.0006], ["Si", 0.6605, 0.3281, 0.0015], ["Si", 0.8335, 0.67, 0.0011], ["Si", 0.8317, 0.1664, 1.0], ["C", 0.1621, 0.6647, 0.0118], ["C", 0.3323, 0.9996, 0.0135], ["C", 0.1673, 0.1666, 0.0136], ["C", 0.3356, 0.5019, 0.014], ["C", 0.4994, 0.8328, 0.0148], ["C", 0.4971, 0.3356, 0.0135], ["C", 0.6667, 0.6687, 0.0145], ["C", 0.8337, 0.002, 0.0151], ["C", 0.664, 0.1635, 0.0148], ["C", 0.829, 0.4987, 0.0137], ["C", 0.9982, 0.8355, 0.015], ["C", 1.0, 0.3349, 0.0129], ["Si", 0.1652, 0.6657, 0.0558], ["Si", 0.3331, 1.0, 0.0565], ["Si", 0.167, 0.1665, 0.0567], ["Si", 0.334, 0.5003, 0.0568], ["Si", 0.4998, 0.8334, 0.0573], ["Si", 0.4992, 0.334, 0.0566], ["Si", 0.6664, 0.6666, 0.0571], ["Si", 0.8336, 0.0004, 0.0573], ["Si", 0.6662, 0.1658, 0.0572], ["Si", 0.833, 0.4998, 0.0566], ["Si", 0.9998, 0.8339, 0.0572], ["Si", 0.0001, 0.3341, 0.0562], ["C", 0.1667, 0.5, 0.071], ["C", 0.3333, 0.8333, 0.071], ["C", 0.1667, 1.0, 0.071], ["C", 0.3333, 0.3333, 0.071], ["C", 0.5, 0.6667, 0.071], ["C", 0.5, 0.1667, 0.071], ["C", 0.6667, 0.5, 0.071], ["C", 0.8333, 0.8333, 0.071], ["C", 0.6667, 1.0, 0.071], ["C", 0.8333, 0.3333, 0.071], ["C", 0.0, 0.6667, 0.071], ["C", 0.0, 0.1667, 0.071], ["Si", 0.1667, 0.5, 0.1137], ["Si", 0.3333, 0.8333, 0.1137], ["Si", 0.1667, 1.0, 0.1137], ["Si", 0.3333, 0.3333, 0.1137], ["Si", 0.5, 0.6667, 0.1137], ["Si", 0.5, 0.1667, 0.1137], ["Si", 0.6667, 0.5, 0.1137], ["Si", 0.8333, 0.8333, 0.1137], ["Si", 0.6667, 1.0, 0.1137], ["Si", 0.8333, 0.3333, 0.1137], ["Si", 0.0, 0.6667, 0.1137], ["Si", 0.0, 0.1667, 0.1137], ["C", 0.1667, 0.6667, 0.128], ["C", 0.3333, 0.0, 0.128], ["C", 0.1667, 0.1667, 0.128], ["C", 0.3333, 0.5, 0.128], ["C", 0.5, 0.8333, 0.128], ["C", 0.5, 0.3333, 0.128], ["C", 0.6667, 0.6667, 0.128], ["C", 0.8333, 0.0, 0.128], ["C", 0.6667, 0.1667, 0.128], ["C", 0.8333, 0.5, 0.128], ["C", 0.0, 0.8333, 0.128], ["C", 0.0, 0.3333, 0.128], ["Si", 0.1667, 0.6667, 0.1706], ["Si", 0.3333, 0.0, 0.1706], ["Si", 0.1667, 0.1667, 0.1706], ["Si", 0.3333, 0.5, 0.1706], ["Si", 0.5, 0.8333, 0.1706], ["Si", 0.5, 0.3333, 0.1706], ["Si", 0.6667, 0.6667, 0.1706], ["Si", 0.8333, 0.0, 0.1706], ["Si", 0.6667, 0.1667, 0.1706], ["Si", 0.8333, 0.5, 0.1706], ["Si", 0.0, 0.8333, 0.1706], ["Si", 0.0, 0.3333, 0.1706], ["C", 1.0, 0.5, 0.1847], ["C", 0.1667, 0.8333, 0.1847], ["C", 0.0, 0.0, 0.1847], ["C", 0.1667, 0.3333, 0.1847], ["C", 0.3333, 0.6667, 0.1847], ["C", 0.3333, 0.1667, 0.1847], ["C", 0.5, 0.5, 0.1847], ["C", 0.6667, 0.8333, 0.1847], ["C", 0.5, 1.0, 0.1847], ["C", 0.6667, 0.3333, 0.1847], ["C", 0.8333, 0.6667, 0.1847], ["C", 0.8333, 0.1667, 0.1847], ["Si", 1.0, 0.5, 0.2274], ["Si", 0.1667, 0.8333, 0.2274], ["Si", 0.0, 0.0, 0.2274], ["Si", 0.1667, 0.3333, 0.2274], ["Si", 0.3333, 0.6667, 0.2274], ["Si", 0.3333, 0.1667, 0.2274], ["Si", 0.5, 0.5, 0.2274], ["Si", 0.6667, 0.8333, 0.2274], ["Si", 0.5, 1.0, 0.2274], ["Si", 0.6667, 0.3333, 0.2274], ["Si", 0.8333, 0.6667, 0.2274], ["Si", 0.8333, 0.1667, 0.2274], ["C", 0.1667, 0.6667, 0.2417], ["C", 0.3333, 0.0, 0.2417], ["C", 0.1667, 0.1667, 0.2417], ["C", 0.3333, 0.5, 0.2417], ["C", 0.5, 0.8333, 0.2417], ["C", 0.5, 0.3333, 0.2417], ["C", 0.6667, 0.6667, 0.2417], ["C", 0.8333, 0.0, 0.2417], ["C", 0.6667, 0.1667, 0.2417], ["C", 0.8333, 0.5, 0.2417], ["C", 0.0, 0.8333, 0.2417], ["C", 0.0, 0.3333, 0.2417], ["H", 0.1667, 0.6667, 0.2658], ["H", 0.3333, 0.0, 0.2658], ["H", 0.1667, 0.1667, 0.2658], ["H", 0.3333, 0.5, 0.2658], ["H", 0.5, 0.8333, 0.2658], ["H", 0.5, 0.3333, 0.2658], ["H", 0.6667, 0.6667, 0.2658], ["H", 0.8333, 0.0, 0.2658], ["H", 0.6667, 0.1667, 0.2658], ["H", 0.8333, 0.5, 0.2658], ["H", 0.0, 0.8333, 0.2658], ["H", 0.0, 0.3333, 0.2658], ["O", 0.1595, 0.8403, 0.6551], ["O", 0.7918, 0.8359, 0.8063], ["O", 0.7394, 0.4902, 0.9215], ["O", 0.1337, 0.0168, 0.9173], ["O", 0.1216, 0.1401, 0.7577], ["Al", 0.6624, 0.0892, 0.8903], ["P", 0.3306, 0.0383, 0.801], ["Al", 0.4036, 0.3706, 0.881], ["O", 0.3025, 0.2932, 0.7067], ["O", 0.8734, 0.0778, 0.7051], ["O", 0.9975, 0.1639, 0.9186], ["O", 0.5808, 0.5606, 0.8958], ["Al", 0.6999, 0.4981, 0.8836], ["Al", 0.0627, 0.5686, 0.909], ["O", 0.5609, 0.9156, 0.7064], ["O", 0.3899, 0.7334, 0.8555], ["O", 0.0654, 0.3536, 0.8591], ["Al", 0.7168, 0.9174, 0.7251], ["O", 0.1069, 0.6085, 0.8678], ["O", 0.9976, 0.52, 0.6562], ["O", 0.39, 0.5963, 0.7048], ["O", 0.3613, 0.492, 0.8623], ["Al", 0.3233, 0.1429, 0.6947], ["O", 0.4913, 0.9825, 0.9622], ["O", 0.6197, 0.9339, 0.8158], ["O", 0.0502, 0.3475, 0.7698], ["O", 0.6685, 0.9689, 0.917], ["O", 0.3428, 0.1646, 0.9612], ["O", 0.7804, 0.3264, 0.8242], ["O", 0.3685, 0.0266, 0.9108], ["Al", 0.676, 0.8752, 0.7843], ["Al", 0.9988, 0.819, 0.9383], ["Al", 0.8059, 0.5189, 0.6802], ["O", 0.5669, 0.7722, 0.7545], ["Al", 0.4968, 0.6719, 0.8768], ["O", 0.3265, 0.6639, 0.6534], ["O", 0.7744, 0.7899, 0.7124], ["Al", 0.7903, 0.9677, 0.8375], ["P", 0.2504, 0.0359, 0.894], ["O", 0.7004, 0.4846, 0.7153], ["Al", 0.8895, 0.7494, 0.7944], ["O", 0.3138, 0.346, 0.9167], ["Al", 0.5939, 0.3072, 0.735], ["O", 0.9921, 0.0108, 0.9628], ["Al", 0.5932, 0.2313, 0.8386], ["O", 0.3261, 0.9092, 0.8177], ["Al", 0.9719, 0.158, 0.7733], ["O", 0.9697, 0.9666, 0.6568], ["O", 0.641, 0.297, 0.9649], ["Al", 0.5213, 0.8343, 0.9419], ["Al", 0.0299, 0.3188, 0.8984], ["O", 0.5686, 0.3535, 0.8626], ["Al", 0.088, 0.9661, 0.8389], ["O", 0.8031, 0.1215, 0.8643], ["Al", 0.166, 0.1901, 0.9377], ["P", 0.1246, 0.5069, 0.7808], ["O", 0.6944, 0.3672, 0.6568], ["Al", 0.0321, 0.7186, 0.8643], ["O", 0.6716, 0.8116, 0.8641], ["O", 0.5205, 0.5319, 0.9606], ["O", 0.8398, 0.6552, 0.8672], ["O", 0.1948, 0.3904, 0.6578], ["Al", 0.7883, 0.3612, 0.9364], ["O", 0.6747, 0.8517, 0.9642], ["O", 0.7176, 0.2973, 0.7589], ["O", 0.4953, 0.4979, 0.6559], ["Al", 0.3292, 0.5133, 0.9363], ["Al", 0.4891, 0.1361, 0.9425], ["O", 0.1836, 0.9713, 0.711], ["Al", 0.8082, 0.4256, 0.785], ["O", 0.4818, 0.1685, 0.8067], ["O", 0.8358, 0.6866, 0.964], ["O", 0.9183, 0.1348, 0.8127], ["O", 0.8008, 0.0142, 0.7598], ["O", 0.2318, 0.6186, 0.7584], ["Al", 0.8187, 0.8059, 0.8792], ["O", 0.6646, 0.8271, 0.6562], ["O", 0.8248, 0.1559, 0.9635], ["Al", 0.3037, 0.3006, 0.7484], ["O", 0.4937, 0.9851, 0.6569], ["Al", 0.143, 0.5255, 0.6776], ["O", 0.9442, 0.9626, 0.8581], ["O", 0.9077, 0.3862, 0.9049], ["O", 0.9541, 0.4776, 0.9603], ["O", 0.8766, 0.1873, 0.6556], ["O", 0.4369, 0.2623, 0.754], ["Al", 0.3567, 0.44, 0.6816], ["Al", 0.4152, 0.7646, 0.6862], ["Al", 0.8356, 0.0222, 0.9404], ["O", 0.021, 0.3585, 0.6997], ["O", 0.356, 0.4634, 0.7636], ["O", 0.5404, 0.0647, 0.8594], ["O", 0.7827, 0.58, 0.7764], ["Al", 0.4648, 0.8994, 0.8369], ["O", 0.4561, 0.6878, 0.9154], ["Al", 0.6846, 0.6154, 0.936], ["O", 0.3296, 0.1645, 0.6564], ["Al", 0.3934, 0.6179, 0.7462], ["O", 0.1384, 0.8392, 0.9632], ["O", 0.2967, 0.1719, 0.8752], ["Al", 0.9042, 0.2601, 0.8373], ["Al", 0.8272, 0.6632, 0.7338], ["O", 0.64, 0.2032, 0.916], ["O", 0.0147, 0.7866, 0.8249], ["O", 0.0332, 0.716, 0.9099], ["Al", 0.1285, 0.797, 0.6927], ["O", 0.8175, 0.6662, 0.6558], ["O", 0.2769, 0.9849, 0.7693], ["Al", 0.2233, 0.5424, 0.8506], ["O", 0.1973, 0.523, 0.8114], ["O", 0.3582, 0.6725, 0.9635], ["Al", 0.1312, 0.9801, 0.7489], ["O", 0.8303, 0.8076, 0.9188], ["P", 0.8886, 0.2144, 0.6905], ["Al", 0.5772, 0.0794, 0.69], ["O", 0.752, 0.2205, 0.6984], ["O", 0.4919, 0.1639, 0.7063], ["O", 0.9663, 0.8244, 0.7581], ["O", 0.2218, 0.0808, 0.8148], ["O", 0.1715, 0.489, 0.9154], ["O", 0.1714, 0.9152, 0.8693], ["O", 0.9985, 0.5363, 0.7861], ["Al", 0.8139, 0.8222, 0.6729], ["O", 0.2273, 0.7058, 0.6986], ["O", 0.196, 0.3412, 0.9636], ["O", 0.9516, 0.6681, 0.7047]]}, "structure_after_r2scan": {"lattice_angstrom": [[9.228, 5.328, 0.0], [-9.228, 5.328, 0.0], [0.0, 0.0, 44.281]], "sites_fractional": [["Si", 0.999, 0.5053, 0.6183], ["Si", 0.1661, 0.835, 0.6191], ["Si", 0.9965, 0.9959, 0.6205], ["Si", 0.1724, 0.343, 0.62], ["Si", 0.3341, 0.6677, 0.6166], ["Si", 0.3334, 0.1665, 0.62], ["Si", 0.5002, 0.4994, 0.6191], ["Si", 0.6652, 0.833, 0.6189], ["Si", 0.4989, 0.9994, 0.6194], ["Si", 0.6703, 0.3393, 0.6203], ["Si", 0.8316, 0.6674, 0.6174], ["Si", 0.84, 0.1702, 0.6186], ["C", 0.1669, 0.6685, 0.6043], ["C", 0.3338, 0.001, 0.605], ["C", 0.165, 0.1689, 0.6073], ["C", 0.336, 0.502, 0.6038], ["C", 0.5008, 0.8351, 0.6046], ["C", 0.5009, 0.3328, 0.6054], ["C", 0.6655, 0.667, 0.6044], ["C", 0.8332, 0.0011, 0.605], ["C", 0.6693, 0.1691, 0.6068], ["C", 0.8338, 0.5027, 0.6042], ["C", 0.9996, 0.8335, 0.6044], ["C", 0.0036, 0.3389, 0.6053], ["Si", 0.1663, 0.667, 0.5619], ["Si", 0.3335, 0.0002, 0.5624], ["Si", 0.166, 0.1671, 0.5631], ["Si", 0.3337, 0.4997, 0.5617], ["Si", 0.5003, 0.8337, 0.562], ["Si", 0.5003, 0.333, 0.5626], ["Si", 0.6661, 0.6665, 0.562], ["Si", 0.8333, 0.9999, 0.5623], ["Si", 0.6668, 0.167, 0.5629], ["Si", 0.8334, 0.5006, 0.5618], ["Si", 0.9999, 0.8334, 0.5621], ["Si", 0.0012, 0.3345, 0.5622], ["C", 0.1667, 0.5, 0.5479], ["C", 0.3333, 0.8333, 0.5479], ["C", 0.1667, 1.0, 0.5479], ["C", 0.3333, 0.3333, 0.5479], ["C", 0.5, 0.6667, 0.5479], ["C", 0.5, 0.1667, 0.5479], ["C", 0.6667, 0.5, 0.5479], ["C", 0.8333, 0.8333, 0.5479], ["C", 0.6667, 1.0, 0.5479], ["C", 0.8333, 0.3333, 0.5479], ["C", 0.0, 0.6667, 0.5479], ["C", 0.0, 0.1667, 0.5479], ["Si", 0.1667, 0.5, 0.5051], ["Si", 0.3333, 0.8333, 0.5051], ["Si", 0.1667, 1.0, 0.5051], ["Si", 0.3333, 0.3333, 0.5051], ["Si", 0.5, 0.6667, 0.5051], ["Si", 0.5, 0.1667, 0.5051], ["Si", 0.6667, 0.5, 0.5051], ["Si", 0.8333, 0.8333, 0.5051], ["Si", 0.6667, 1.0, 0.5051], ["Si", 0.8333, 0.3333, 0.5051], ["Si", 0.0, 0.6667, 0.5051], ["Si", 0.0, 0.1667, 0.5051], ["C", 0.1667, 0.6667, 0.4909], ["C", 0.3333, 0.0, 0.4909], ["C", 0.1667, 0.1667, 0.4909], ["C", 0.3333, 0.5, 0.4909], ["C", 0.5, 0.8333, 0.4909], ["C", 0.5, 0.3333, 0.4909], ["C", 0.6667, 0.6667, 0.4909], ["C", 0.8333, 0.0, 0.4909], ["C", 0.6667, 0.1667, 0.4909], ["C", 0.8333, 0.5, 0.4909], ["C", 0.0, 0.8333, 0.4909], ["C", 0.0, 0.3333, 0.4909], ["Si", 0.1667, 0.6667, 0.4483], ["Si", 0.3333, 0.0, 0.4483], ["Si", 0.1667, 0.1667, 0.4483], ["Si", 0.3333, 0.5, 0.4483], ["Si", 0.5, 0.8333, 0.4483], ["Si", 0.5, 0.3333, 0.4483], ["Si", 0.6667, 0.6667, 0.4483], ["Si", 0.8333, 0.0, 0.4483], ["Si", 0.6667, 0.1667, 0.4483], ["Si", 0.8333, 0.5, 0.4483], ["Si", 0.0, 0.8333, 0.4483], ["Si", 0.0, 0.3333, 0.4483], ["C", 1.0, 0.5, 0.4342], ["C", 0.1667, 0.8333, 0.4342], ["C", 0.0, 0.0, 0.4342], ["C", 0.1667, 0.3333, 0.4342], ["C", 0.3333, 0.6667, 0.4342], ["C", 0.3333, 0.1667, 0.4342], ["C", 0.5, 0.5, 0.4342], ["C", 0.6667, 0.8333, 0.4342], ["C", 0.5, 1.0, 0.4342], ["C", 0.6667, 0.3333, 0.4342], ["C", 0.8333, 0.6667, 0.4342], ["C", 0.8333, 0.1667, 0.4342], ["Si", 1.0, 0.5, 0.3914], ["Si", 0.1667, 0.8333, 0.3914], ["Si", 0.0, 0.0, 0.3914], ["Si", 0.1667, 0.3333, 0.3914], ["Si", 0.3333, 0.6667, 0.3914], ["Si", 0.3333, 0.1667, 0.3914], ["Si", 0.5, 0.5, 0.3914], ["Si", 0.6667, 0.8333, 0.3914], ["Si", 0.5, 1.0, 0.3914], ["Si", 0.6667, 0.3333, 0.3914], ["Si", 0.8333, 0.6667, 0.3914], ["Si", 0.8333, 0.1667, 0.3914], ["C", 0.1667, 0.6667, 0.3772], ["C", 0.3333, 0.0, 0.3772], ["C", 0.1667, 0.1667, 0.3772], ["C", 0.3333, 0.5, 0.3772], ["C", 0.5, 0.8333, 0.3772], ["C", 0.5, 0.3333, 0.3772], ["C", 0.6667, 0.6667, 0.3772], ["C", 0.8333, 0.0, 0.3772], ["C", 0.6667, 0.1667, 0.3772], ["C", 0.8333, 0.5, 0.3772], ["C", 0.0, 0.8333, 0.3772], ["C", 0.0, 0.3333, 0.3772], ["H", 0.1667, 0.6667, 0.353], ["H", 0.3333, 0.0, 0.353], ["H", 0.1667, 0.1667, 0.353], ["H", 0.3333, 0.5, 0.353], ["H", 0.5, 0.8333, 0.353], ["H", 0.5, 0.3333, 0.353], ["H", 0.6667, 0.6667, 0.353], ["H", 0.8333, 0.0, 0.353], ["H", 0.6667, 0.1667, 0.353], ["H", 0.8333, 0.5, 0.353], ["H", 0.0, 0.8333, 0.353], ["H", 0.0, 0.3333, 0.353], ["Si", 0.9912, 0.4948, 0.9966], ["Si", 0.1611, 0.8327, 0.9989], ["Si", 0.9977, 0.9995, 0.0008], ["Si", 0.1697, 0.3336, 0.0004], ["Si", 0.3335, 0.6652, 0.0003], ["Si", 0.3337, 0.1647, 0.9988], ["Si", 0.5034, 0.5042, 0.9986], ["Si", 0.6689, 0.835, 0.0017], ["Si", 0.4976, 0.9939, 0.0005], ["Si", 0.6603, 0.3259, 0.0014], ["Si", 0.8333, 0.6677, 0.0011], ["Si", 0.8318, 0.1648, 0.9999], ["C", 0.1626, 0.6635, 0.0116], ["C", 0.3323, 0.9979, 0.0134], ["C", 0.1671, 0.1648, 0.0136], ["C", 0.3352, 0.5001, 0.0141], ["C", 0.4993, 0.831, 0.0147], ["C", 0.4972, 0.3338, 0.0133], ["C", 0.6666, 0.667, 0.0144], ["C", 0.8337, 0.0006, 0.015], ["C", 0.6643, 0.162, 0.0148], ["C", 0.829, 0.4968, 0.0135], ["C", 0.9981, 0.8336, 0.015], ["C", 0.0002, 0.3336, 0.0127], ["Si", 0.1652, 0.6655, 0.0557], ["Si", 0.3331, 0.9997, 0.0564], ["Si", 0.1669, 0.166, 0.0566], ["Si", 0.334, 0.5, 0.0567], ["Si", 0.4998, 0.8331, 0.0572], ["Si", 0.4991, 0.3337, 0.0565], ["Si", 0.6664, 0.6664, 0.057], ["Si", 0.8335, 0.0002, 0.0572], ["Si", 0.6662, 0.1654, 0.0571], ["Si", 0.8328, 0.4993, 0.0565], ["Si", 0.9997, 0.8336, 0.0571], ["Si", 0.0001, 0.3339, 0.0561], ["C", 0.1667, 0.5, 0.071], ["C", 0.3333, 0.8333, 0.071], ["C", 0.1667, 1.0, 0.071], ["C", 0.3333, 0.3333, 0.071], ["C", 0.5, 0.6667, 0.071], ["C", 0.5, 0.1667, 0.071], ["C", 0.6667, 0.5, 0.071], ["C", 0.8333, 0.8333, 0.071], ["C", 0.6667, 1.0, 0.071], ["C", 0.8333, 0.3333, 0.071], ["C", 0.0, 0.6667, 0.071], ["C", 0.0, 0.1667, 0.071], ["Si", 0.1667, 0.5, 0.1137], ["Si", 0.3333, 0.8333, 0.1137], ["Si", 0.1667, 1.0, 0.1137], ["Si", 0.3333, 0.3333, 0.1137], ["Si", 0.5, 0.6667, 0.1137], ["Si", 0.5, 0.1667, 0.1137], ["Si", 0.6667, 0.5, 0.1137], ["Si", 0.8333, 0.8333, 0.1137], ["Si", 0.6667, 1.0, 0.1137], ["Si", 0.8333, 0.3333, 0.1137], ["Si", 0.0, 0.6667, 0.1137], ["Si", 0.0, 0.1667, 0.1137], ["C", 0.1667, 0.6667, 0.128], ["C", 0.3333, 0.0, 0.128], ["C", 0.1667, 0.1667, 0.128], ["C", 0.3333, 0.5, 0.128], ["C", 0.5, 0.8333, 0.128], ["C", 0.5, 0.3333, 0.128], ["C", 0.6667, 0.6667, 0.128], ["C", 0.8333, 0.0, 0.128], ["C", 0.6667, 0.1667, 0.128], ["C", 0.8333, 0.5, 0.128], ["C", 0.0, 0.8333, 0.128], ["C", 0.0, 0.3333, 0.128], ["Si", 0.1667, 0.6667, 0.1706], ["Si", 0.3333, 0.0, 0.1706], ["Si", 0.1667, 0.1667, 0.1706], ["Si", 0.3333, 0.5, 0.1706], ["Si", 0.5, 0.8333, 0.1706], ["Si", 0.5, 0.3333, 0.1706], ["Si", 0.6667, 0.6667, 0.1706], ["Si", 0.8333, 0.0, 0.1706], ["Si", 0.6667, 0.1667, 0.1706], ["Si", 0.8333, 0.5, 0.1706], ["Si", 0.0, 0.8333, 0.1706], ["Si", 0.0, 0.3333, 0.1706], ["C", 1.0, 0.5, 0.1847], ["C", 0.1667, 0.8333, 0.1847], ["C", 0.0, 0.0, 0.1847], ["C", 0.1667, 0.3333, 0.1847], ["C", 0.3333, 0.6667, 0.1847], ["C", 0.3333, 0.1667, 0.1847], ["C", 0.5, 0.5, 0.1847], ["C", 0.6667, 0.8333, 0.1847], ["C", 0.5, 1.0, 0.1847], ["C", 0.6667, 0.3333, 0.1847], ["C", 0.8333, 0.6667, 0.1847], ["C", 0.8333, 0.1667, 0.1847], ["Si", 1.0, 0.5, 0.2274], ["Si", 0.1667, 0.8333, 0.2274], ["Si", 0.0, 0.0, 0.2274], ["Si", 0.1667, 0.3333, 0.2274], ["Si", 0.3333, 0.6667, 0.2274], ["Si", 0.3333, 0.1667, 0.2274], ["Si", 0.5, 0.5, 0.2274], ["Si", 0.6667, 0.8333, 0.2274], ["Si", 0.5, 1.0, 0.2274], ["Si", 0.6667, 0.3333, 0.2274], ["Si", 0.8333, 0.6667, 0.2274], ["Si", 0.8333, 0.1667, 0.2274], ["C", 0.1667, 0.6667, 0.2417], ["C", 0.3333, 0.0, 0.2417], ["C", 0.1667, 0.1667, 0.2417], ["C", 0.3333, 0.5, 0.2417], ["C", 0.5, 0.8333, 0.2417], ["C", 0.5, 0.3333, 0.2417], ["C", 0.6667, 0.6667, 0.2417], ["C", 0.8333, 0.0, 0.2417], ["C", 0.6667, 0.1667, 0.2417], ["C", 0.8333, 0.5, 0.2417], ["C", 0.0, 0.8333, 0.2417], ["C", 0.0, 0.3333, 0.2417], ["H", 0.1667, 0.6667, 0.2658], ["H", 0.3333, 0.0, 0.2658], ["H", 0.1667, 0.1667, 0.2658], ["H", 0.3333, 0.5, 0.2658], ["H", 0.5, 0.8333, 0.2658], ["H", 0.5, 0.3333, 0.2658], ["H", 0.6667, 0.6667, 0.2658], ["H", 0.8333, 0.0, 0.2658], ["H", 0.6667, 0.1667, 0.2658], ["H", 0.8333, 0.5, 0.2658], ["H", 0.0, 0.8333, 0.2658], ["H", 0.0, 0.3333, 0.2658], ["O", 0.1615, 0.8358, 0.6552], ["O", 0.7948, 0.8286, 0.8059], ["O", 0.7401, 0.4843, 0.9218], ["O", 0.133, 0.0117, 0.9171], ["O", 0.1228, 0.1311, 0.758], ["Al", 0.6634, 0.0834, 0.8904], ["P", 0.3318, 0.0296, 0.801], ["Al", 0.4044, 0.3649, 0.8814], ["O", 0.3017, 0.2853, 0.707], ["O", 0.8708, 0.0693, 0.7046], ["O", 0.9987, 0.159, 0.9189], ["O", 0.5815, 0.5529, 0.8957], ["Al", 0.701, 0.4903, 0.8839], ["Al", 0.062, 0.5614, 0.911], ["O", 0.5589, 0.906, 0.7061], ["O", 0.3904, 0.7264, 0.8557], ["O", 0.0663, 0.3459, 0.8595], ["Al", 0.7163, 0.9094, 0.7251], ["O", 0.1083, 0.6009, 0.869], ["O", 0.9964, 0.5145, 0.6561], ["O", 0.3885, 0.5859, 0.7053], ["O", 0.3621, 0.4855, 0.8624], ["Al", 0.3224, 0.1361, 0.6943], ["O", 0.4906, 0.9786, 0.9622], ["O", 0.6209, 0.9246, 0.8158], ["O", 0.0538, 0.3395, 0.77], ["O", 0.6693, 0.9636, 0.917], ["O", 0.3404, 0.1609, 0.961], ["O", 0.7811, 0.3174, 0.8241], ["O", 0.368, 0.021, 0.9108], ["Al", 0.6775, 0.8669, 0.7842], ["Al", 0.9982, 0.8139, 0.9386], ["Al", 0.8065, 0.5151, 0.6796], ["O", 0.5678, 0.7647, 0.7543], ["Al", 0.4973, 0.6649, 0.8769], ["O", 0.3264, 0.6595, 0.6536], ["O", 0.7758, 0.7839, 0.7123], ["Al", 0.791, 0.9596, 0.8376], ["P", 0.2504, 0.0312, 0.8941], ["O", 0.7016, 0.4775, 0.7151], ["Al", 0.8913, 0.7398, 0.7945], ["O", 0.3141, 0.34, 0.9168], ["Al", 0.5958, 0.3, 0.7347], ["O", 0.9927, 0.0076, 0.9628], ["Al", 0.5941, 0.2237, 0.8387], ["O", 0.3289, 0.9001, 0.8171], ["Al", 0.9739, 0.1498, 0.7736], ["O", 0.9708, 0.9643, 0.6566], ["O", 0.6401, 0.2931, 0.9648], ["Al", 0.5217, 0.8289, 0.942], ["Al", 0.0328, 0.3139, 0.8989], ["O", 0.5711, 0.3473, 0.8624], ["Al", 0.087, 0.9555, 0.8388], ["O", 0.8026, 0.1126, 0.8642], ["Al", 0.1674, 0.1841, 0.9384], ["P", 0.126, 0.4983, 0.7813], ["O", 0.694, 0.3643, 0.6565], ["Al", 0.0337, 0.7106, 0.8655], ["O", 0.672, 0.8021, 0.8638], ["O", 0.5196, 0.528, 0.9605], ["O", 0.841, 0.6476, 0.8675], ["O", 0.1935, 0.3849, 0.6578], ["Al", 0.7882, 0.3548, 0.9366], ["O", 0.676, 0.8501, 0.9642], ["O", 0.7194, 0.2897, 0.7584], ["O", 0.4928, 0.4928, 0.6557], ["Al", 0.3316, 0.5078, 0.937], ["Al", 0.4885, 0.1317, 0.9424], ["O", 0.1852, 0.9643, 0.7109], ["Al", 0.8088, 0.4167, 0.7849], ["O", 0.4819, 0.1606, 0.807], ["O", 0.8357, 0.6823, 0.9641], ["O", 0.9197, 0.127, 0.8128], ["O", 0.8023, 0.0066, 0.7597], ["O", 0.2336, 0.6106, 0.759], ["Al", 0.8188, 0.7979, 0.8793], ["O", 0.6671, 0.8243, 0.656], ["O", 0.8253, 0.155, 0.9632], ["Al", 0.3055, 0.2929, 0.7488], ["O", 0.495, 0.9844, 0.6564], ["Al", 0.1401, 0.5169, 0.6774], ["O", 0.9439, 0.9532, 0.858], ["O", 0.9085, 0.3789, 0.9052], ["O", 0.9566, 0.4767, 0.9598], ["O", 0.8759, 0.1829, 0.6555], ["O", 0.4405, 0.2571, 0.754], ["Al", 0.3546, 0.4307, 0.6815], ["Al", 0.4117, 0.7527, 0.687], ["Al", 0.836, 0.0197, 0.9408], ["O", 0.0179, 0.35, 0.6997], ["O", 0.3574, 0.4553, 0.7641], ["O", 0.5415, 0.0573, 0.8593], ["O", 0.7839, 0.571, 0.7763], ["Al", 0.4665, 0.8917, 0.837], ["O", 0.4589, 0.6822, 0.9155], ["Al", 0.6849, 0.6091, 0.9361], ["O", 0.3293, 0.163, 0.6563], ["Al", 0.394, 0.6091, 0.7466], ["O", 0.1391, 0.8377, 0.9631], ["O", 0.2987, 0.1672, 0.8752], ["Al", 0.9059, 0.252, 0.8376], ["Al", 0.8282, 0.6558, 0.7336], ["O", 0.6396, 0.1978, 0.9158], ["O", 0.0153, 0.7763, 0.8252], ["O", 0.0343, 0.7103, 0.9104], ["Al", 0.1288, 0.79, 0.6925], ["O", 0.8184, 0.6634, 0.6556], ["O", 0.2805, 0.9792, 0.7691], ["Al", 0.2235, 0.5356, 0.8513], ["O", 0.1977, 0.5152, 0.812], ["O", 0.3591, 0.6689, 0.9634], ["Al", 0.1329, 0.9717, 0.749], ["O", 0.8305, 0.8004, 0.9188], ["P", 0.8858, 0.2065, 0.6903], ["Al", 0.5745, 0.0701, 0.69], ["O", 0.7488, 0.2115, 0.6984], ["O", 0.4903, 0.1561, 0.7061], ["O", 0.9691, 0.8148, 0.7582], ["O", 0.221, 0.0694, 0.8147], ["O", 0.1733, 0.4836, 0.9161], ["O", 0.172, 0.9091, 0.8696], ["O", 0.9989, 0.5262, 0.7859], ["Al", 0.8161, 0.8199, 0.6727], ["O", 0.2244, 0.6958, 0.6989], ["O", 0.1984, 0.3376, 0.9637], ["O", 0.9517, 0.6621, 0.7044]]}, "definitions": "The barrier for holes is the channel's valence edge less the insulator's, and that for electrons is the insulator's conduction edge less the channel's. By our own rule, the glass's valence edge passes over one filled level for every 20 anions, which in oxides usually puts it 0.2 to 0.7 eV under the highest, and with nitrogen can put it further. Its conduction edge passes over up to as many empty levels that are spread over fewer than ten atoms.", "run_times": ["r²SCAN and HSE06 on the channel's crystal (8 atoms): 8 s on 16 vCPUs (Intel Xeon).", "melt, quench and vibrations of the glass with PET-MAD, 6 runs (125 atoms): 2,635 to 2,903 s each on 4 vCPUs (AMD EPYC).", "r²SCAN relaxation of the glass in the DFT code, 6 runs (125 atoms): 137 to 441 s each on 16 vCPUs (AMD EPYC, Intel Xeon).", "levels of the glass in the DFT code, once with HSE06 and twice with dielectric-dependent PBE0, 6 runs (125 atoms): 183 to 365 s each on 16 vCPUs (AMD EPYC, Intel Xeon).", "melt and quench of the insulator on the channel with PET-MAD, 10 runs (294 atoms): 585 to 1,849 s each on 16 vCPUs (AMD EPYC, Intel Xeon).", "r²SCAN relaxation of the stack in the DFT code, 10 runs (390 atoms): 152 to 648 s each on 16 vCPUs (Intel Xeon)."]}